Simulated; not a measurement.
{"formula": "Ti5Rh4Pd", "space_group": "Pmmm", "property": "magnetic moments under pressure", "method": {"name": "r²SCAN, from cells of slightly less and more volume with the shape and atoms relaxed, at 0 K", "program": "dft", "known_error": "In our tests of r²SCAN on three strongly magnetic metals, the net moment's fall with pressure was within 12% of the measured one in two of them, but three times too small in YFe₂, and in 29 crystals whose d ln m/d ln V was 1 or more, another meta-GGA found no magnetic order in half, and typically differed by a factor of two in the rest."}, "notes": ["The remaining notes are on the crystal's structure and ground state.", "r²SCAN can give a metal moments that are too large, or that the real one lacks, and can choose the wrong order."], "caution": "Some of these results are doubtful; see the notes after them.", "values": {"log_moment_slope_with_log_volume": 4.0, "hydrostatic_bulk_modulus_GPa": 189}, "structure": {"cell": {"a": 2.929, "b": 5.903, "c": 17.254}, "sites": [["Ti", "2m", 0, 0.2332, 0], ["Ti", "4u", 0, 0.2396, 0.3925], ["Ti", "4u", 0, 0.2628, 0.1963], ["Rh", "2s", 0.5, 0, 0.1087], ["Rh", "2s", 0.5, 0, 0.2864], ["Rh", "2t", 0.5, 0.5, 0.0898], ["Rh", "2t", 0.5, 0.5, 0.299], ["Pd", "1d", 0.5, 0, 0.5], ["Pd", "1h", 0.5, 0.5, 0.5]], "relaxed_in": "r²SCAN", "starting_structure": "a calculated one from the Alexandria database"}, "ground_state": {"method": "r²SCAN", "program": "dft", "energy_above_hull_meV_per_atom": 22, "magnetic_order": "antiferromagnetic"}, "notes_on_the_results": {"notes": ["With 2% less and more volume (steps of 0.02 in ln V), and the shape and atoms relaxed, in the same magnetic order, the pressure changes by +3.95 and −3.60 GPa, which is a bulk modulus of 189 GPa. Each 1% of volume changes a by 0.35%, b by 0.32% and c by 0.34%.", "The integral of the spin density's size, which is 0.16 μB per atom, changes by −7.73% when squeezed and by +8.29% when stretched, so d ln m/d ln V is 4.00.", "Its elastic constants didn't settle whether the structure is mechanically stable, and these results are for it with its symmetry kept.", "The remaining notes are on the crystal's structure and ground state.", "The crystal's relaxation began in space group P4/mmm with 10 atoms in the primitive cell, and didn't keep that symmetry.", "Against the structure on which the magnetic orders were first compared, the lowest one's relaxation shifts atoms by up to 0.25 Å."]}, "run_times": {"this_property": ["r²SCAN relaxation in a fixed cell, 8 runs (40 atoms, 144 k-points, spin-polarised): from 3.7 min (3 steps) to 15 min (4 steps) on 16 vCPUs, summing to 52 min."]}}